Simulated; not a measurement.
{"formula": "GaNbO4", "space_group": "P2/c", "property": "lattice thermal conductivity", "of": {"temperature_K": 600}, "method": {"name": "the phonons' Boltzmann equation with three-phonon, four-phonon and isotope scattering, and wave-like tunnelling between branches, on forces from r²SCAN", "program": "The DFT code, phono3py 4.13 and FourPhonon 1.3, with our own scripts for the force constants", "known_error": "In our test of r²SCAN near 300 K on 7 crystals with such strongly damped phonons, it was typically a factor of 1.4 from the measured value, and mostly too low."}, "notes": ["The crystal is taken as perfectly ordered, and any mixing of its elements on one kind of site, as in a solid solution, would usually lower the conductivity, and greatly if their masses differ widely.", "The conductivity is a mean over directions, for the perfect lattice as it is at 0 K, whether or not that survives to this temperature.", "The force constants were fitted to the forces in 118 randomly displaced supercells, with Born charges found by perturbation theory with r²SCAN.", "The strongest bonds set the cubic forces' share, which says little of a loosely held atom.", "The carriers' medians are weighted by the heat that each mode carries, and that of the free path needn't be the product of the other two. These medians follow whichever modes still carry the heat, so more scattering can raise them.", "Branches are counted from the lowest at each wavevector.", "The phonons' mesh has 729 wavevectors, and a listed mode's share of the heat is that of all its equivalent wavevectors together. The modes nearest Γ also stand for the longer waves that the mesh misses, so their shares, and those of the lowest frequencies, depend on the mesh.", "Tunnelling between branches is in the conductivity, and is left out of the shares of the heat and of the medians.", "The grains' walls are taken to scatter every phonon. The values by axis within one grain have the bulk crystal's tunnelling.", "Wavevectors q are in the reciprocal axes of the conventional cell.", "The remaining notes are on the crystal's structure and ground state.", "In a wide-gap oxide of Ti, V, Nb, Ta, Mo or W, the gap in r²SCAN is typically 0 to 15% below the measured edge of absorption, by our tests."], "caution": "Some of these results are doubtful; see the notes after them.", "structure": {"cell": {"a": 4.612, "b": 5.575, "c": 4.95, "beta": 90.89}, "sites": [["Ga", "2e", 0, 0.1657, 0.25], ["Nb", "2f", 0.5, 0.6849, 0.25], ["O", "4g", 0.2287, 0.1135, 0.9224], ["O", "4g", 0.2717, 0.3862, 0.4205]], "relaxed_in": "r²SCAN", "starting_structure": "a calculated one from the Alexandria database"}, "values": {"conductivity_W_per_m_K": 4.0, "conductivity_by_axis_W_per_m_K": {"a": 4.3, "b": 2.9, "c": 4.9}, "isotopically_pure_conductivity_W_per_m_K": 4.0, "conductivity_in_100_nm_grains_W_per_m_K": 3.5, "conductivity_by_axis_within_one_100_nm_grain_W_per_m_K": {"a": 3.6, "b": 2.5, "c": 4.2}, "frequency_below_which_heat_is_carried_in_100_nm_grains_cm-1": {"50%": 105, "90%": 369}, "percent_of_heat_by_the_lowest_three_branches_in_100_nm_grains": 60, "lattice_thermal_diffusivity_mm2_per_s": 1.1, "isochoric_heat_capacity_MJ_per_m3_K": 3.59, "heat_carriers": {"median_free_path_nm": 8.6, "median_speed_km_per_s": 3.4, "median_lifetime_ps": 2.3, "percent_of_heat_capacity_that_carries_half_the_heat": 0.96}, "frequency_below_which_heat_is_carried_cm-1": {"50%": 89, "90%": 328}, "percent_of_heat_by_frequency_cm-1": {"0 to 50": 22, "50 to 100": 35, "100 to 150": 13, "150 to 200": 9, "200 to 250": 5, "250 to 300": 4, "300 to 350": 4, "350 to 400": 1, "400 to 450": 1, "450 to 500": 1, "over 500": 5}, "percent_of_heat_by_branch": {"1": 19, "2": 24, "3": 24, "4": 2, "5": 4, "6": 3, "7 to 36": 24}, "modes_that_carry_the_most_heat": [{"branch": 3, "at": "q = (1/9, 0, 0)", "equivalent_wavevectors": 2, "frequency_cm-1": 59, "speed_km_per_s": 7.2, "lifetime_ps": 14, "percent_of_heat": 4.3}, {"branch": 3, "at": "q = (0, 0, 1/9)", "equivalent_wavevectors": 2, "frequency_cm-1": 58, "speed_km_per_s": 7.5, "lifetime_ps": 10, "percent_of_heat": 3.1}, {"branch": 3, "at": "q = (0, 1/9, 0)", "equivalent_wavevectors": 2, "frequency_cm-1": 48, "speed_km_per_s": 7.1, "lifetime_ps": 12, "percent_of_heat": 2.7}, {"branch": 2, "at": "q = (0, 1/9, 1/9)", "equivalent_wavevectors": 4, "frequency_cm-1": 42, "speed_km_per_s": 4.1, "lifetime_ps": 14, "percent_of_heat": 2.1}, {"branch": 2, "at": "q = (0, 0, 1/9)", "equivalent_wavevectors": 2, "frequency_cm-1": 32, "speed_km_per_s": 4.3, "lifetime_ps": 20, "percent_of_heat": 2.0}, {"branch": 3, "at": "q = (0, 1/9, 1/9)", "equivalent_wavevectors": 4, "frequency_cm-1": 71, "speed_km_per_s": 6.8, "lifetime_ps": 4.7, "percent_of_heat": 1.9}, {"branch": 2, "at": "q = (1/9, 1/9, 0)", "equivalent_wavevectors": 4, "frequency_cm-1": 43, "speed_km_per_s": 4.0, "lifetime_ps": 13, "percent_of_heat": 1.9}, {"branch": 2, "at": "q = (1/9, 0, 0)", "equivalent_wavevectors": 2, "frequency_cm-1": 34, "speed_km_per_s": 4.3, "lifetime_ps": 16, "percent_of_heat": 1.7}], "heat_capacity_weighted_anharmonic_linewidth_percent_of_frequency": 5.2, "cubic_forces_at_classical_thermal_displacements_percent_of_harmonic": 19, "four_phonon_percent_of_heat_carrying_phonons_scattering": 9, "tunnelling_percent_of_conductivity": 23}, "ground_state": {"method": "r²SCAN", "program": "dft", "energy_above_hull_meV_per_atom": 0, "magnetic_order": "none"}, "notes_on_the_results": {"notes": ["The conductivity would be 8% higher without four-phonon scattering, and unchanged in the relaxation-time approximation.", "Our own correction for the longest sound waves, which phono3py's mesh samples poorly, gives 11% of the conductivity.", "Tunnelling isn't calculated again for the mean values without four-phonon scattering, with one isotope of each element and in grains, but is held at 0.92 W/(m K).", "By the fitted force constants, the lowest optical mode at Γ is 141 cm⁻¹, moving the atoms mostly along a, with 64% of its kinetic energy on Nb and 30% on Ga; and the lowest mode of the waves that double the cell, at q = (0, 1/2, 0), is 68 cm⁻¹, moving the atoms mostly along a, with 58% of its kinetic energy on Nb, 31% on Ga and 11% on O.", "At 600 K its phonons are strongly damped. Heat then also shifts their frequencies, which is left out, and can change the value by a third or more.", "A separate calculation of its harmonic spectrum, by frozen waves, found no imaginary mode at its own wavevectors."]}, "run_times": {"this_property": ["Drawing of randomly displaced supercells: 2 s on 4 vCPUs (AMD EPYC).", "r²SCAN single point, 40 runs: from 9 s (60 atoms, 9 k-points) to 18 s (60 atoms, 12 k-points) on 16 vCPUs (AMD EPYC), summing to 8.2 min.", "r²SCAN single point, 82 runs: from 12 s (36 atoms, 2×2×2 k-mesh) to 34 s (60 atoms, 6 k-points) on 4 vCPUs (AMD EPYC), summing to 25 min.", "r²SCAN DFPT permittivity and Born charges with their ground state (12 atoms, 72 k-points, further k-points of its own for the field's response): 8 s on 16 vCPUs (AMD EPYC).", "phono3py and FourPhonon, phonon Boltzmann transport with three-phonon scattering and randomly sampled four-phonon processes, after a fit of force constants to given forces (12 atoms, 729 three-phonon q-points): 9.6 min on 16 vCPUs (AMD EPYC).", "Together these used 6.5 vCPU-hours."]}}